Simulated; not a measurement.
{"subject": "Segregation of C as an interstitial to the (112)[1-10] symmetric tilt boundary of CuAl2 (θ phase)", "series": ["Guests as interstitials at the (112)[1-10] symmetric tilt boundary of CuAl2 (θ phase), in which the guest changes", "C as an interstitial at the grain boundaries of CuAl2 (θ phase), in which the boundary changes"], "method": "Plane-wave PAW r²SCAN, at a cutoff of 450 eV, with no spin–orbit coupling, zero-point energy or entropy. The periodic cell has 138 sites and one guest for every 0.83 nm² of the boundary, 9.8 Å from its images. Its size is fixed, and its second boundary, whose atoms are held, is 12.1 Å away. The learned potential PET-MAD proposed forms at the boundary from 66 starts. r²SCAN relaxed 6 of those forms, mostly the likeliest to be lowest. The perfect crystal, in a cell of 96 sites, was searched likewise. The potential also started the guest on the host's sites, with that atom pushed into a hole or onto the face, and in further holes. Forms that DFT found lower from those are included. Throughout, the perfect crystal included, the guest is an added atom. It may prefer another sort of site, which isn't compared here. A guest beside a vacancy wasn't tried, and a large one may lie lower there. Relaxations ran to 0.015 eV/Å, looser than the program's default, on 6 k-points with a Gaussian smearing of 0.25 eV. Each energy is a single point on 31 k-points, at a smearing of 0.15 eV, with a search for lower electronic states, extrapolated to no smearing. In those the program solves a few k-points and interpolates to the rest, which isn't its default, and the search's trials take a coarser mesh. The other cells' meshes are about as dense. The other methods are such single points on r²SCAN's lowest structures, scaled to their own volume of CuAl2: PBEsol (390 eV, lengths × 1.0011) and RPBE (390 eV, lengths × 1.0199). Neighbours are an element's atoms up to 1.25 times as far as its nearest. A Bader charge is left out where the program warned that the basins are ill-defined. A segregation energy is a form's energy less that of the guest's lowest form in the perfect crystal, so a negative one means that the boundary binds it. Whether the guest would dissolve or precipitate isn't tested.", "known_errors": "In our tests on 6 cases in conducting compounds, twice the area moved the lowest segregation energy by 0.03 eV on average (3% of the mean size, and at most 0.05 eV), and the change in the work of separation by 0.02 eV on average (2% of the mean size, and at most 0.03 eV). Harder searches on other potentials found a form over 0.05 eV lower, in the bulk or at the boundary, in 1 of 20 random cases, and on the faces in 1 of 20. The wider cells were of NiAl, RuAl and TiN, the searches were in those, ZrN and TaN, and neither had a silicide or an antisite. An added guest in a conducting compound has many forms. ", "lab_check": "Too few measurements could be compared to pass or fail our segregation energies in conducting compounds. Against the only one, a loosely measured free energy in NiAl, r²SCAN bound the guest too strongly, by 438% of the measured size.", "clean_boundary": {"method": "r²SCAN", "crystal": "θ phase", "disorientation_deg": 59.03, "energy_J_m2": 0.232, "excess_volume_A": 0.06, "work_of_separation_J_m2": 2.27, "roomiest_hole_radius_A": 2.33, "roomiest_hole_radius_in_the_bulk_A": 1.85, "repeat_in_coincidence_cells": 2, "found_by": "A search of 14,672 trials on interatomic potentials, ranked by the learned PET-MAD, varied the grains' slide, the boundary's number of atoms and its repeat, at the crystal's composition. r²SCAN relaxed the lowest candidates, and this is the lowest of those that ended soundly, or the simplest that ties with it."}, "in_the_perfect_crystal": [{"form": "interstitial", "r²SCAN": {"nearest_site_of_the_clean_cell_A": 1.79, "guest_to_neighbours_A": {"Al": [1.95, 1.95, 1.96, 1.96]}, "guest_Voronoi_volume_A3": 10.8, "largest_move_of_the_host_A": 0.16, "guest_Bader_charge_e": -2.75}}], "at_the_boundary": [{"form": "interstitial, 1.1 Å from the plane", "such_places_per_nm2": 1.21, "r²SCAN": {"nearest_site_of_the_clean_cell_A": 1.72, "guest_to_neighbours_A": {"Al": [1.95, 1.96, 2.03, 2.05, 2.07]}, "guest_Voronoi_volume_A3": 10.3, "largest_move_of_the_host_A": 0.79, "guest_Bader_charge_e": -3.18, "segregation_energy_eV": -0.3}}, {"form": "interstitial, 0.4 Å from the plane", "such_places_per_nm2": 1.21, "r²SCAN": {"nearest_site_of_the_clean_cell_A": 1.78, "guest_to_neighbours_A": {"Al": [2.0, 2.01, 2.03, 2.06], "Cu": [2.05, 2.16]}, "guest_Voronoi_volume_A3": 9.2, "largest_move_of_the_host_A": 0.24, "segregation_energy_eV": 0.15}}, {"form": "interstitial, 2.8 Å from the plane", "such_places_per_nm2": 1.21, "r²SCAN": {"nearest_site_of_the_clean_cell_A": 1.69, "guest_to_neighbours_A": {"Al": [1.97, 2.01, 2.07, 2.08, 2.24], "Cu": [2.21]}, "guest_Voronoi_volume_A3": 9.6, "largest_move_of_the_host_A": 0.31, "segregation_energy_eV": 0.2}}, {"form": "interstitial, 1.8 Å from the plane", "such_places_per_nm2": 1.21, "r²SCAN": {"nearest_site_of_the_clean_cell_A": 1.61, "guest_to_neighbours_A": {"Al": [1.97, 2.04, 2.04, 2.08, 2.46], "Cu": [2.17]}, "guest_Voronoi_volume_A3": 10.2, "largest_move_of_the_host_A": 0.81, "guest_Bader_charge_e": -2.9, "segregation_energy_eV": 0.21}}, {"form": "interstitial, 0.6 Å from the plane", "such_places_per_nm2": 1.21, "r²SCAN": {"nearest_site_of_the_clean_cell_A": 1.33, "guest_to_neighbours_A": {"Al": [1.98, 2.01, 2.15, 2.16, 2.18], "Cu": [2.04]}, "guest_Voronoi_volume_A3": 10.0, "largest_move_of_the_host_A": 0.72, "segregation_energy_eV": 0.22}}, {"form": "interstitial, 2.5 Å from the plane", "such_places_per_nm2": 1.21, "r²SCAN": {"nearest_site_of_the_clean_cell_A": 1.56, "guest_to_neighbours_A": {"Al": [1.95, 1.99, 2.06, 2.13, 2.18], "Cu": [2.56, 3.04]}, "guest_Voronoi_volume_A3": 9.9, "largest_move_of_the_host_A": 0.39, "guest_Bader_charge_e": -3.05, "segregation_energy_eV": 0.27}}], "lowest_form": {"segregation_energy_eV": {"r²SCAN": -0.3, "PBEsol": -0.31, "RPBE": -0.28}, "agreement": "The methods agree on the sign. In r²SCAN, PBEsol and RPBE the boundary binds the guest. They span 0.03 eV, or 10% of the largest."}, "cohesion": {"method": "The cell is parted at the weakest cut that was found for the clean boundary (others may be as weak) by 13 Å of vacuum, with a dipole correction, and relaxed. The change in the work of separation is the guest's energy on the faces less that in its lowest form at the boundary (Rice and Wang's measure), so a positive one strengthens it and a negative one embrittles it. This is ideal brittle parting, with no plasticity, and it matters only as far as the guest gathers there. r²SCAN relaxed 4 of the potential's forms on the faces.", "lab_check": "Too few measurements could be compared to pass or fail our changes to cohesion in conducting compounds. r²SCAN had the right sign for 0 of 2 guests that mechanical tests find to strengthen NiAl's boundaries, or for 2 of 2 with the guest left where the cut finds it. No other compound was checked.", "doubts": ["Some of these results are doubtful; see the notes after them."], "with_the_guest_in_its_lowest_form_on_or_just_under_either_face": {"form": "added, 0.8 Å beneath the outermost plane of a face that ends in Al, though open to the vacuum", "r²SCAN": {"guest_to_neighbours_A": {"Al": [1.95, 1.98, 2.05, 2.06, 2.15]}, "largest_move_of_the_host_A": 2.16, "guest_Bader_charge_e": -3.18, "change_in_work_function_eV": -0.06, "segregation_energy_eV": -0.5}, "change_in_work_of_separation_eV_per_guest": {"r²SCAN": -0.21, "PBEsol": -0.1, "RPBE": -0.09}, "at_this_coverage": {"r²SCAN": {"J_m2": -0.04, "percent_of_the_clean_work": -1.8}}, "agreement": "The methods agree on the sign. In r²SCAN, PBEsol and RPBE it lowers the work of separation of the boundary. They span 0.12 eV, or 57% of the largest."}, "with_the_guest_left_where_that_cut_finds_it": {"form": "added, 0.6 Å beneath the outermost plane of a face that ends in Al, though open to the vacuum", "r²SCAN": {"guest_to_neighbours_A": {"Al": [1.9, 1.91, 1.98, 2.06]}, "largest_move_of_the_host_A": 0.65, "guest_Bader_charge_e": -3.01, "change_in_work_function_eV": -0.08, "segregation_energy_eV": -0.28}, "change_in_work_of_separation_eV_per_guest": {"r²SCAN": 0.02, "PBEsol": 0.0, "RPBE": 0.02}, "at_this_coverage": {"r²SCAN": {"J_m2": 0.0, "percent_of_the_clean_work": 0.2}}, "agreement": "In r²SCAN, PBEsol and RPBE the value is within 0.05 eV of zero."}, "notes_on_the_results": {"doubts": ["A form that counts on the faces moves three or more of the host's atoms by over 0.6 Å in this narrow cell, so its energy may depend on the coverage. ", "So its faces are metastable, and the value of a guest that disturbs them is unsure by up to about 0.7 eV."]}}, "structure": {"about": "The lowest form at the boundary, relaxed in r²SCAN, in Å, from the guest outwards. The boundary is normal to z.", "cell": [[8.487, 4.875, 0.0], [0.0, 9.75, 0.0], [0.0, 0.0, 24.134]], "atoms": "C 0.00 0.00 0.00; Al -1.50 -0.83 0.92; Al -0.56 1.87 0.20; Al -0.54 -1.04 -1.65; Al 1.80 0.30 -0.94; Al 1.24 -1.08 1.26; Cu 1.68 -2.35 -0.92; Al 0.14 0.47 3.07; Cu 1.52 2.73 -0.96; Cu -0.57 -2.14 2.74; Cu 1.58 -1.01 -3.02; Al 0.79 1.50 -3.14; Al -0.66 -3.50 -0.21; Cu -2.76 -2.17 -0.76; Al -3.44 0.28 -1.20; Cu 3.68 -0.58 0.56; Cu -0.68 2.77 2.61; Al -2.76 1.49 2.33; Al -1.88 1.48 -3.10; Cu -2.76 2.69 -0.91; Cu 1.36 -3.52 1.29; Al 2.85 0.42 2.80; Al 3.51 2.01 0.34; Cu -3.88 -0.54 1.07; Al 1.42 3.57 1.34; Cu -2.63 -1.02 -3.05; Al -0.61 3.94 -1.67; Al -2.78 -0.94 3.52; Al -0.54 -1.06 -4.47; Al 0.80 -3.43 -3.03; Al -2.74 -3.22 1.96; Cu 3.58 -2.05 2.67; Al 1.48 -2.19 4.17; Al -1.86 -3.41 -3.08; Al 3.69 -2.28 -2.42; Cu -0.68 -0.94 4.90; Al 3.69 2.63 -2.41; Al 1.45 2.74 4.14; Cu 1.57 3.89 -3.08; Cu 3.54 2.79 2.68; Al 3.68 0.28 -3.74; Al -0.20 -4.55 2.80; Al -1.49 1.56 4.92; Cu 1.57 0.18 -5.14; Al 2.25 5.03 -0.97; Al 1.44 0.38 5.56; Cu -2.66 0.19 -5.18; Al -3.48 -4.53 -1.23; Al -0.56 3.82 -4.49; Al -0.57 1.46 -5.80; Al 2.33 -2.25 -5.12; Cu 3.54 -0.88 4.85; Al -1.47 -3.33 4.88; Al -2.11 -5.67 0.97; Al 2.34 2.63 -5.16; Cu -0.67 3.94 4.86; Al -3.43 -2.23 -5.14; Al -4.17 1.58 4.89; Al 2.96 5.25 2.87; Al -3.44 2.63 -5.16; Al -0.55 -3.41 -5.79; Al -2.81 -0.99 6.32; Cu -0.69 0.27 6.96; Cu -2.68 -5.88 -3.10; Al -4.15 -3.31 4.84; Cu 3.56 3.96 4.88; Al -2.82 -5.63 3.56; Al 0.09 -2.17 6.96; Al 0.77 -1.10 -7.19; Al 3.72 5.13 -3.76; Cu 1.57 5.07 -5.14; Al 0.09 2.71 6.95; Cu -2.68 -4.67 -5.17; Cu 1.55 1.39 -7.20; Al 3.68 0.11 -6.56; Al -1.90 -1.06 -7.25; Al 3.72 6.71 0.44; Al 1.44 5.24 5.54; Al 2.79 -2.14 6.95; Cu 3.56 0.31 6.96; Cu -2.71 1.40 -7.28; Al 2.79 2.73 6.96; Al 0.74 3.78 -7.20; Cu 1.56 -3.50 -7.21; Al -2.80 1.55 7.59; Cu -0.67 -4.60 6.94; Cu -2.66 -3.45 -7.22; Al 1.44 0.22 8.37; Al -0.59 1.35 -8.61; Al -2.79 -3.34 7.60; Al 3.65 -2.21 -7.93; Al 3.69 4.98 -6.57; Al -2.81 -5.86 6.31; Al 3.67 2.62 -7.94; Cu -0.68 1.48 9.03; Al -1.47 -1.02 9.02; Al -0.54 -3.63 -8.62; Cu 3.56 5.17 6.96; Al 2.16 0.11 -9.18; Al -1.91 -5.96 -7.24; Cu -0.69 -3.40 9.02; Cu 1.56 -2.32 -9.37; Cu 1.56 2.55 -9.36; Cu 3.57 1.50 9.05; Al -3.48 0.04 -9.22; Al -1.49 3.85 8.99; Al 1.45 5.09 8.37; Al -4.14 -0.96 9.04; Al 1.45 -2.12 9.68; Al -0.64 -1.08 -9.96; Cu -2.73 -2.29 -9.45; Al 1.45 2.74 9.68; Cu -2.84 2.61 -9.47; Al 2.26 4.89 -9.16; Al -2.80 1.31 10.37; Al -0.66 3.72 -10.15; Al -3.34 -4.73 -9.17; Al 0.07 0.15 10.92; Cu 0.53 0.98 -10.99; Al -2.78 -3.46 10.40; Cu 3.72 -0.85 -10.80; Al -1.91 1.22 -11.24; Cu -0.60 -2.26 11.23; Al 3.69 1.84 -10.71; Al -4.15 -5.82 9.05; Al 2.92 0.33 11.16; Cu -0.61 2.59 11.27; Cu 3.57 6.39 9.04; Cu 0.81 -3.99 -11.08; Al 1.46 -1.53 -11.69; Al 0.05 -4.76 10.90; Al -1.71 -3.65 -11.21; Cu 3.60 -2.15 11.17; Cu 3.60 2.76 11.17; Al 1.56 3.29 -11.69; Al -2.81 -1.14 -12.06; Al 2.86 5.17 11.07; Al 3.58 6.46 -10.78; Al -2.73 -5.91 11.80"}, "run_times": ["relaxations with the learned potential PET-MAD, which propose the guest's sites, 4 runs (96 to 138 atoms): 206 to 429 s each on 16 vCPUs (AMD EPYC).", "r²SCAN relaxation, 23 runs (96 to 139 atoms): 84 to 541 s each on 8 vCPUs (AMD EPYC, Intel Xeon).", "r²SCAN single point, with a search for lower electronic states, in the DFT code, 2 runs (96 to 97 atoms): 355 to 375 s each on 8 vCPUs (AMD EPYC).", "PBEsol stresses of the perfect crystal, for its lattice, in the DFT code (6 atoms): 51 s on 16 vCPUs (AMD EPYC).", "PBEsol single point, with a search for lower electronic states, in the DFT code, 2 runs (96 to 97 atoms): 161 to 174 s each on 8 vCPUs (AMD EPYC).", "RPBE stresses of the perfect crystal, for its lattice, in the DFT code (6 atoms): 49 s on 16 vCPUs (AMD EPYC).", "RPBE single point, with a search for lower electronic states, in the DFT code, 2 runs (96 to 97 atoms): 190 to 208 s each on 8 vCPUs (AMD EPYC).", "r²SCAN single point, with a search for lower electronic states, in the DFT code, 2 runs (138 to 139 atoms): 32 to 85 s each on one H100.", "r²SCAN single point, with a search for lower electronic states, in the DFT code, 6 runs (139 atoms): 319 to 637 s each on 16 vCPUs (AMD EPYC, Intel Xeon).", "PBEsol single point, with a search for lower electronic states, in the DFT code, 3 runs (138 to 139 atoms): 176 to 315 s each on 16 vCPUs (AMD EPYC).", "RPBE single point, with a search for lower electronic states, in the DFT code, 3 runs (138 to 139 atoms): 234 to 498 s each on 16 vCPUs (AMD EPYC, Intel Xeon).", "r²SCAN single point, with a search for lower electronic states, in the DFT code, 2 runs (138 to 139 atoms): 51 to 59 s each on one H200.", "PBEsol single point, with a search for lower electronic states, in the DFT code (139 atoms): 25 s on one H100.", "RPBE single point, with a search for lower electronic states, in the DFT code (139 atoms): 26 s on one H100.", "RPBE single point, with a search for lower electronic states, in the DFT code (138 atoms): 24 s on one H200.", "PBEsol single point, with a search for lower electronic states, in the DFT code (139 atoms): 25 s on one H200."]}